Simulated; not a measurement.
{"formula": "LaMn9Si4", "space_group": "I4/mcm", "property": "orbital make-up of the electronic states", "method": {"name": "r²SCAN, with Löwdin's projections of the states", "program": "our DFT code", "known_error": "In our tests on 61 crystals, our DFT code and VASP agreed within 0.05 eV on a centre and 1 point on a share nine times in ten, but another choice of orbitals often changes a share by 10 to 60% of itself, and typically moves a centre by 0.1 eV, or by 0.3 for an early metal's d and 0.7 for a metal's p."}, "notes": ["Our DFT code projects the states on free atoms' orbitals, made orthogonal by Löwdin's method, and our own script averages over energy, so counts and shares are approximate.", "A shell's centre is the mean energy of the middle 80% of its filled states, over all its element's atoms, and its marks are the means around their 10% and 90% points. Its count includes its share of the bonds, so a formally empty shell has one too.", "Energies are from the Fermi level, and states are counted down to −12 eV, or −17 for La 5d and Si 3p. A shell may have gaps between its marks, so its centre is a mean and needn't be a level. Weight in a distant band can pull a mark far out, and the centre too.", "Densities of states are of both spins, and are converged to about 5%, except beside narrow peaks and in dips. Those at the Fermi level are averaged over about 0.1 eV, so beside a steep edge they take in its tail.", "The rest of the states lies in shells that aren't named, such as most elements' outer s, or in no orbital, as between the atoms. Most metals' empty p shells aren't projected on, so their neighbours' counts and shares take in part of that weight.", "The d shell of La is wide enough to take in part of the neighbours' states, so its weight in the filled states and at the Fermi level can be too high.", "The f shell of La is empty in the free atom, so its count is mixed in from other states, and its weight in the filled states and at the Fermi level depends much on the projection.", "The remaining notes are on the crystal's structure and ground state.", "r²SCAN can give a metal moments that are too large, or that the real one lacks, and can choose the wrong order.", "r²SCAN's large moments on Mn made several metals' volumes over 5% too large in our tests."], "structure": {"cell": {"a": 8.181, "c": 12.113}, "sites": [["La", "4a", 0, 0, 0.25], ["Mn", "4d", 0, 0.5, 0], ["Mn", "16k", 0.0681, 0.1998, 0], ["Mn", "16l", 0.1272, 0.6272, 0.3191], ["Si", "16l", 0.1647, 0.6647, 0.119]], "relaxed_in": "r²SCAN", "starting_structure": "a calculated one from the Alexandria database"}, "values": {"filled_shells": {"La 5d": {"electrons_per_atom": 2.4, "centre_eV": -2.59, "lower_mark_eV": -6.9, "upper_mark_eV": -0.4}, "La 4f": {"electrons_per_atom": 0.2, "centre_eV": -1.82, "lower_mark_eV": -4.6, "upper_mark_eV": -0.3}, "Mn 3d": {"electrons_per_atom": 5.8, "centre_eV": -2.67, "lower_mark_eV": -4.5, "upper_mark_eV": -0.8}, "Si 3p": {"electrons_per_atom": 3.3, "centre_eV": -3.78, "lower_mark_eV": -6.3, "upper_mark_eV": -1.1}}, "states_at_the_fermi_level_per_eV_per_atom": 0.66, "mean_states_per_eV_per_atom_in_ranges_from_the_fermi_level": {"−1.5 to 0 eV": 0.8, "−0.3 to 0 eV": 0.68, "0 to 0.3 eV": 0.47, "0 to 1.5 eV": 0.78}, "shares_at_the_fermi_level_percent": {"Mn 3d": 70, "Si 3p": 9, "La 5d": 6, "La 4f": 1, "the rest": 13}, "states_at_the_fermi_level_per_eV_per_atom_of_its_element": {"La 5d": 0.58, "La 4f": 0.084, "Mn 3d": 0.73, "Si 3p": 0.21}}, "ground_state": {"method": "r²SCAN", "program": "our DFT code", "energy_above_hull_meV_per_atom": 39, "magnetic_order": "antiferromagnetic"}, "notes_on_the_results": {"notes": ["Within 1.5 eV of the Fermi level the density of states, per eV and atom and averaged over about 0.1 eV, is highest (1.19) at −1.35 eV. Within 1.5 eV of the Fermi level it is lowest (0.44) at +0.20 eV."]}, "run_times": {"this_property": ["Our DFT code, r²SCAN single point with density of states (56 atoms, 75 k-points, 384-point k-mesh for the density of states, spin-polarised): 8.9 min on 16 vCPUs (Intel Xeon)."]}}